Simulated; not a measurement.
{"series": "Y adatoms on metals' close-packed faces", "what_changes": "the substrate's metal", "about": "These values are gathered from the members' own records, and the series may have further members that aren't given here. A pair of members is compared in the methods that have both. The methods disagree on it if two put it in opposite orders, each by more than any stated margin, and it's otherwise too close to tell if one is within that margin. Signs are counted likewise. A percentage is null where the mean size is within the margin. Agreement between methods doesn't show that they're right.", "quantities": [{"quantity": "barrier for hopping, in the easiest direction, in eV", "methods_and_checks": ["Plane-wave PAW in the DFT code. Sites and paths were searched on a learned potential that was corrected to each member's first method, and were converged in every semilocal one, while any hybrid's values are single points. A barrier for hopping is the highest saddle on the lowest route that was found from the adatom's lowest site to a copy of it, less that site's energy. On flat faces, mostly of metals, r²SCAN+rVV10's barriers have a median error of 26% against 87 measurements, which misses our mark of 20%."], "members": [{"member": "Mg(0001)", "r²SCAN+rVV10": 0.131, "PBEsol": 0.103, "RPBE": 0.077}, {"member": "Al(111)", "r²SCAN+rVV10": 0.149, "PBEsol": 0.152, "RPBE": 0.124}, {"member": "Ti(0001)", "note": "Its own record lists a doubt.", "PBEsol": 0.072, "r²SCAN+rVV10": 0.071, "RPBE": 0.057}, {"member": "Co(0001)", "RPBE": 0.074, "r²SCAN+rVV10": 0.019}, {"member": "fcc Co(111)", "RPBE": 0.046, "r²SCAN+rVV10": 0.026}, {"member": "Ni(111)", "RPBE": 0.062, "r²SCAN+rVV10": 0.057}, {"member": "Cu(111)", "r²SCAN+rVV10": 0.017, "PBEsol": 0.02, "RPBE": 0.013}, {"member": "Zn(0001)", "r²SCAN+rVV10": 0.536, "PBEsol": 0.545, "RPBE": 0.607}, {"member": "Zr(0001)", "note": "Its own record lists a doubt.", "PBEsol": 0.019, "r²SCAN+rVV10": 0.111, "RPBE": 0.017}, {"member": "Ru(0001)", "note": "Its own record lists a doubt.", "r²SCAN+rVV10": 0.199, "PBEsol": 0.193, "RPBE": 0.179}, {"member": "Rh(111)", "note": "Its own record lists a doubt.", "PBEsol": 0.183, "r²SCAN+rVV10": 0.178, "RPBE": 0.162}, {"member": "Pd(111)", "note": "Its own record lists a doubt.", "PBEsol": 0.115, "r²SCAN+rVV10": 0.105, "RPBE": 0.091}, {"member": "Ag(111)", "r²SCAN+rVV10": 0.02, "PBEsol": 0.027, "RPBE": 0.006}, {"member": "Hf(0001)", "note": "Its own record lists a doubt.", "PBEsol": 0.072, "r²SCAN+rVV10": 0.029, "RPBE": 0.091}, {"member": "Re(0001)", "r²SCAN+rVV10": 0.222, "PBEsol": 0.201, "RPBE": 0.194}, {"member": "Os(0001)", "r²SCAN+rVV10": 0.249, "PBEsol": 0.238, "RPBE": 0.224}, {"member": "Ir(111)", "r²SCAN+rVV10": 0.249, "PBEsol": 0.248, "RPBE": 0.231}, {"member": "Pt(111)", "note": "Its own record lists a doubt.", "r²SCAN+rVV10": 0.145, "PBEsol": 0.156, "RPBE": 0.136}, {"member": "Au(111)", "r²SCAN+rVV10": 0.072, "PBEsol": 0.071, "RPBE": 0.058}], "agreement": {"margin": 0.02, "RPBE against r²SCAN+rVV10": {"on_each_member's_sign": {"agree": 15, "disagree": 0, "too_close_to_tell": 4}, "on_each_pair's_order": {"agree": 125, "disagree": 9, "too_close_to_tell": 37}, "mean_difference": -0.00716, "mean_absolute_difference_as_percent_of_the_mean_size": 21.7, "mean_absolute_difference_in_changes_between_members_as_percent_of_their_mean_size": 31.8}, "PBEsol against r²SCAN+rVV10": {"on_each_member's_sign": {"agree": 13, "disagree": 0, "too_close_to_tell": 3}, "on_each_pair's_order": {"agree": 99, "disagree": 3, "too_close_to_tell": 18}, "mean_difference": -0.00425, "mean_absolute_difference_as_percent_of_the_mean_size": 10.1, "mean_absolute_difference_in_changes_between_members_as_percent_of_their_mean_size": 20.0}}}, {"quantity": "adsorption energy, in eV", "methods_and_checks": ["Plane-wave PAW in the DFT code. Sites and paths were searched on a learned potential that was corrected to each member's first method, and were converged in every semilocal one, while any hybrid's values are single points. An adsorption energy is from the clean slab and the free atom, and is negative where the atom binds. Against 26 measured adsorption energies of metal atoms, nearly all on metals, r²SCAN+rVV10's median error is 26% (0.53 eV; always guessing the measured median gives 15%), and it binds too strongly in 21. That misses our mark of 10%."], "members": [{"member": "Mg(0001)", "r²SCAN+rVV10": -2.461, "PBEsol": -2.735, "RPBE": -2.094}, {"member": "Al(111)", "r²SCAN+rVV10": -3.72, "PBEsol": -4.04, "RPBE": -3.247}, {"member": "Ti(0001)", "note": "Its own record lists a doubt.", "PBEsol": -5.149, "r²SCAN+rVV10": -4.619, "RPBE": -4.177}, {"member": "Co(0001)", "RPBE": -4.576, "r²SCAN+rVV10": -5.347}, {"member": "fcc Co(111)", "RPBE": -4.682, "r²SCAN+rVV10": -5.677}, {"member": "Ni(111)", "RPBE": -5.074, "r²SCAN+rVV10": -5.754}, {"member": "Cu(111)", "r²SCAN+rVV10": -4.307, "PBEsol": -4.522, "RPBE": -3.423}, {"member": "Zn(0001)", "r²SCAN+rVV10": -3.127, "PBEsol": -3.437, "RPBE": -2.752}, {"member": "Zr(0001)", "note": "Its own record lists a doubt.", "PBEsol": -4.671, "r²SCAN+rVV10": -4.435, "RPBE": -3.781}, {"member": "Ru(0001)", "note": "Its own record lists a doubt.", "r²SCAN+rVV10": -6.172, "PBEsol": -6.367, "RPBE": -5.282}, {"member": "Rh(111)", "note": "Its own record lists a doubt.", "PBEsol": -6.859, "r²SCAN+rVV10": -6.64, "RPBE": -5.719}, {"member": "Pd(111)", "note": "Its own record lists a doubt.", "PBEsol": -7.171, "r²SCAN+rVV10": -6.865, "RPBE": -5.945}, {"member": "Ag(111)", "r²SCAN+rVV10": -3.137, "PBEsol": -3.633, "RPBE": -2.412}, {"member": "Hf(0001)", "note": "Its own record lists a doubt.", "PBEsol": -4.772, "r²SCAN+rVV10": -4.628, "RPBE": -3.926}, {"member": "Re(0001)", "r²SCAN+rVV10": -5.816, "PBEsol": -5.969, "RPBE": -4.935}, {"member": "Os(0001)", "r²SCAN+rVV10": -6.446, "PBEsol": -6.573, "RPBE": -5.557}, {"member": "Ir(111)", "r²SCAN+rVV10": -6.941, "PBEsol": -7.015, "RPBE": -5.966}, {"member": "Pt(111)", "note": "Its own record lists a doubt.", "r²SCAN+rVV10": -7.581, "PBEsol": -7.575, "RPBE": -6.56}, {"member": "Au(111)", "r²SCAN+rVV10": -4.941, "PBEsol": -5.219, "RPBE": -4.134}], "agreement": {"margin": 0.02, "all methods": {"on_each_member's_sign": {"agree": 19, "disagree": 0}, "on_each_pair's_order": {"agree": 166, "disagree": 4, "too_close_to_tell": 1}}, "RPBE against r²SCAN+rVV10": {"on_each_member's_sign": {"agree": 19, "disagree": 0}, "on_each_pair's_order": {"agree": 167, "disagree": 2, "too_close_to_tell": 2}, "mean_difference": 0.756, "mean_absolute_difference_as_percent_of_the_mean_size": 14.6, "mean_absolute_difference_in_changes_between_members_as_percent_of_their_mean_size": 14.1}, "PBEsol against r²SCAN+rVV10": {"on_each_member's_sign": {"agree": 16, "disagree": 0}, "on_each_pair's_order": {"agree": 117, "disagree": 1, "too_close_to_tell": 2}, "mean_difference": -0.242, "mean_absolute_difference_as_percent_of_the_mean_size": 4.7, "mean_absolute_difference_in_changes_between_members_as_percent_of_their_mean_size": 8.5}}}]}